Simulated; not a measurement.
{"formula": "MgMnAu2O6", "space_group": "C2/c", "property": "refractive index and optical absorption", "method": {"name": "r²SCAN+U by independent particles, moved to HSE06's gap, without excitons, local fields, phonons or spin–orbit coupling", "program": "dft", "known_error": "We have no test on magnets, and in our tests on 54 other crystals with direct gaps over 1.2 eV, it missed the refractive index measured below the gap by 3% on average."}, "notes": ["The onsets share the error of HSE06's gap. In our tests on 44 magnetic insulators of 3d metals, HSE06 missed the measured gap, mostly an edge of absorption, by 0.7 eV on average, and was usually too wide.", "The remaining notes are on the crystal's structure and ground state.", "In our tests on oxides, the gap in r²SCAN with a U missed measured ones by 0.5 eV on average, and was about as often too wide as too narrow.", "r²SCAN+U can choose the wrong magnetic order, or give one to a crystal that really has none."], "caution": "Some of these results are doubtful; see the notes after them.", "structure": {"cell": {"a": 10.067, "b": 9.324, "c": 5.038, "beta": 97.16}, "sites": [["Mg", "4e", 0, 0.0781, 0.25], ["Mn", "4e", 0, 0.7344, 0.25], ["Au", "8f", 0.2338, 0.3436, 0.2454], ["O", "8f", 0.1022, 0.3986, 0.9401], ["O", "8f", 0.1052, 0.0966, 0.9257], ["O", "8f", 0.1147, 0.2289, 0.4701]], "relaxed_in": "r²SCAN+U (U = 1.7 eV on Mn)", "starting_structure": "a calculated one from the Alexandria database"}, "values": {"refractive_index_at_long_wavelengths": 2.52, "electronic_permittivity": 6.34, "refractive_index_at_589_nm": 2.76, "refractive_index_at_589_nm_by_polarisation": {"along b": 2.4, "at 17° from c": 2.76, "at 25° from a": 3.07}, "birefringence_at_long_wavelengths": 0.529, "birefringence_at_589_nm": 0.674, "abbe_number": null, "onset_of_direct_absorption_at_1_per_μm_eV": 2.45, "onset_above_band_gap_eV": 0.08, "onset_of_direct_absorption_at_10_per_μm_eV": 2.66, "direct_absorption_at_589_nm_per_μm": 0, "efficiency_of_an_ideal_solar_cell_0.5_μm_thick_by_direct_absorption_percent": 13.0}, "ground_state": {"method": "r²SCAN+U", "program": "dft", "energy_above_hull_meV_per_atom": 166, "magnetic_order": "antiferromagnetic"}, "notes_on_the_results": {"notes": ["Every transition is moved up by 1.24 eV, which makes the least direct gap 2.43 eV, as in HSE06. The band gap in HSE06 is 2.37 eV, and without phonons nothing is absorbed between the two.", "The transition across r²SCAN+U's least direct gap is forbidden or nearly so: its Kane energy 2|p|²/m is under 0.01 eV. The first transition at that point whose mean Kane energy is 1 eV or more lies 2.26 eV higher.", "The polarisations' onsets lie close together: their spread, from where one reaches 1 per μm to where all do, is 0.08 eV.", "Up to 9 eV, the mean ε₂, smoothed by 0.1 eV, has a peak of 8.5 at 4.7 eV.", "The mean index rises by 0.3641 from 656 to 486 nm, for an Abbe number of 4.8, which doesn't count, since the crystal absorbs at or near those wavelengths.", "Sunlight (AM1.5G) offers 8.0 mA/cm² above the band gap of 2.37 eV, of which a film 500 nm thick on a mirror, with no reflection at its front, absorbs 6.9 by direct transitions. With only the radiative loss of a perfect absorber with that gap, a film's efficiency would be 13.0%. That is as uncertain as the absorption near the edge.", "The shift exceeds the gap that it corrects, so the strength of the absorption near the edge is uncertain. Where that absorption is strong, the index is uncertain too, even at long wavelengths. In a magnet one shift for all transitions is crude, and those within an ion's own shell, which colour many such crystals, are missing. If p, d or f levels of Au form a band edge, spin–orbit coupling mixes them, which can brighten a weak or forbidden transition, though not one that parity forbids."]}, "run_times": {"this_property": ["HSE06 single point with band energies (40 atoms, 18 k-points, bands at 12 k-points, spin-polarised): 74 s on 32 vCPUs (AMD EPYC).", "r²SCAN+U single point with independent-particle optics (40 atoms, 90 k-points, 325 bands, k·p interpolation between the k-points, spin-polarised): 4.1 min on 16 vCPUs (AMD EPYC).", "r²SCAN+U single point with independent-particle optics (40 atoms, 90 k-points, 1 k-point for the optics, 70 empty bands, spin-polarised): 1.9 min on 16 vCPUs (AMD EPYC).", "Together these used 2.3 vCPU-hours."]}}